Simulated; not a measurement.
{"formula": "Li3RhF6", "space_group": "R-3", "property": "orbital make-up of the electronic states", "method": {"name": "r²SCAN, with Löwdin's projections of the states", "program": "our DFT code", "known_error": "In our tests on 61 crystals, our DFT code and VASP agreed within 0.05 eV on a centre and 1 point on a share nine times in ten, but another choice of orbitals often changes a share by 10 to 60% of itself, and typically moves a centre by 0.1 eV, or by 0.3 for an early metal's d and 0.7 for a metal's p."}, "notes": ["Our DFT code projects the states on free atoms' orbitals, made orthogonal by Löwdin's method, and our own script averages over energy, so counts and shares are approximate.", "A shell's centre is the mean energy of the middle 80% of its filled states, over all its element's atoms, and its marks are the means around their 10% and 90% points. Its count includes its share of the bonds, so a formally empty shell has one too.", "What a shell has below the lowest energy that is counted, as in the 2s bands of N, O and F, is left out, so its count can be short.", "Energies are from the valence-band top, and states are counted down to −12 eV. A shell may have gaps between its marks, so its centre is a mean and needn't be a level. Weight in a distant band can pull a mark far out, and the centre too.", "The shares of the highest filled and the lowest empty state are means over any states that are degenerate with them. Those within 0.3 eV can differ, since a flatter band nearby can outweigh that state.", "The rest of the states lies in shells that aren't named, such as most elements' outer s, or in no orbital, as between the atoms. Most metals' empty p shells aren't projected on, so their neighbours' counts and shares take in part of that weight.", "The remaining notes are on the crystal's structure and ground state.", "In our tests on compounds of Rh, Ir, Pd, Pt or Au with oxygen or a halogen, the gap in r²SCAN was typically 30 to 50% narrower than HSE06's, which may itself be too wide."], "structure": {"cell": {"a": 8.499, "c": 10.069}, "sites": [["Li", "18f", 0.0389, 0.2652, 0.2102], ["Rh", "3a", 0, 0, 0], ["Rh", "3b", 0, 0, 0.5], ["F", "18f", 0.0191, 0.187, 0.8742], ["F", "18f", 0.0162, 0.2052, 0.3959]], "relaxed_in": "r²SCAN", "starting_structure": "a calculated one from the Alexandria database"}, "values": {"filled_shells": {"Rh 4d": {"electrons_per_atom": 7.1, "centre_eV": -1.84, "lower_mark_eV": -6.1, "upper_mark_eV": -0.1}, "F 2p": {"electrons_per_atom": 5.7, "centre_eV": -4.27, "lower_mark_eV": -5.9, "upper_mark_eV": -2.8}}, "shares_within_0.3_eV_of_the_valence_band_top_percent": {"Rh 4d": 75, "F 2p": 23, "the rest": 1}, "shares_within_0.3_eV_of_the_conduction_band_bottom_percent": {"Rh 4d": 66, "F 2p": 29, "the rest": 5}, "shares_of_the_highest_filled_state_percent": {"Rh 4d": 72, "F 2p": 27, "the rest": 1}, "shares_of_the_lowest_empty_state_percent": {"Rh 4d": 68, "F 2p": 26, "the rest": 6}}, "ground_state": {"method": "r²SCAN", "program": "our DFT code", "energy_above_hull_meV_per_atom": 18, "magnetic_order": "none"}, "notes_on_the_results": {"notes": ["The remaining notes are on the crystal's structure and ground state.", "The crystal lies 18 meV per atom above another structure of this formula, one built by analogy with a form of Li₃ScF₆, in space group P-3c1."]}, "run_times": {"this_property": ["Our DFT code, r²SCAN single point with density of states (20 atoms, 5×5×5 k-mesh, 10×10×10 k-mesh for the density of states): 40 s on 16 vCPUs (Intel Xeon)."]}}